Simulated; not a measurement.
{"formula": "Ti3Pt4Bi4", "space_group": "I-42m", "property": "relaxed structure and formation energy", "method": {"name": "r²SCAN", "program": "dft", "known_error": "On compounds other than oxides and halides in our tests, it missed measured formation enthalpies by 0.06 eV per atom and volumes by 1.6% on average. Its competing phases and elements may have used any of our builds. Put on one zero, their energies agreed within 0.13 meV per atom in nine of ten, but about one magnetic run in fifty ended in another state."}, "notes": ["A learned potential took the relaxation's first steps, and DFT finished it. No distortion of lower symmetry was looked for, except any that an order of spins or orbitals brings, so the crystal may be unstable against one.", "The values with spin–orbit coupling rest on a further run, with no atom moved. All the others leave it out. In our tests on four compounds of Pb, formation energies lay 0.12 eV per atom below measured enthalpies on average without the coupling, and 0.03 below with it.", "The hull is built from a list of measured and predicted phases of these elements, in the same method. Most of those were relaxed by a learned potential and then loosely by DFT, which in a few left the potential's cell as it was.", "In our tests the cohesive energies of 22 transition metals missed by 0.4 eV per atom on average, and a compound carries its elements' errors in proportion.", "Without spin–orbit coupling, which lowers free atoms of Tl, Pb, Bi and Po, the cohesive energy is too high.", "A label such as Ti1 counts that element's sites, in the structure's order.", "The formation energy is relative to ω-Ti (lower in r²SCAN than its usual form), fcc Pt and rhombohedral Bi.", "Our list of phases has no other structure of this formula, so none was compared.", "Without spin–orbit coupling, the gap in r²SCAN of a compound of Pb, Bi or Po can be far wider than the real one, as it is in PbTe and Bi₂Te₃."], "caution": "Some of these results are doubtful; see the notes after them.", "structure": {"cell": {"a": 6.371, "c": 12.372}, "sites": [["Ti", "2a", 0, 0, 0], ["Ti", "4d", 0, 0.5, 0.25], ["Pt", "8i", 0.2249, 0.2249, 0.132], ["Bi", "4c", 0, 0.5, 0], ["Bi", "4e", 0, 0, 0.2779]], "relaxed_in": "r²SCAN", "before_relaxation": {"source": "a calculated one from the Open Quantum Materials Database", "space_group": "I-42m", "cell": {"a": 6.379, "c": 12.511}, "sites": [["Ti", "2a", 0, 0, 0], ["Ti", "4d", 0, 0.5, 0.25], ["Pt", "8i", 0.2243, 0.2243, 0.1314], ["Bi", "4c", 0, 0.5, 0], ["Bi", "4e", 0, 0, 0.2783]]}}, "values": {"formation_energy_eV_per_atom": -0.596, "energy_above_hull_meV_per_atom": 50, "cohesive_energy_eV_per_atom": 4.77, "band_gap_eV": 0.48, "gap_is_direct": false, "least_direct_gap_eV": 1.07, "density_g_per_cm3": 11.64, "volume_Å3_per_atom": 22.83, "magnetic_order": "none", "formation_energy_with_spin_orbit_eV_per_atom": -0.525, "band_gap_with_spin_orbit_eV": 0.42, "least_direct_gap_with_spin_orbit_eV": 0.95, "dimensions_of_bonding": 3, "is_polar": false, "nearest_neighbours_Å": {"Ti–Pt": 2.6, "Pt–Bi": 2.71}, "neighbours": {"Ti1": "4 Pt at 2.60 Å and 4 Bi at 3.19 Å", "Ti2": "4 Pt at 2.69 Å and 6 Bi (2 at 3.09 and 4 at 3.20 Å)", "Pt": "3 Ti (1 at 2.60 and 2 at 2.69 Å) and 4 Bi (1 at 2.71, 1 at 2.72 and 2 at 2.79 Å)", "Bi1": "4 Pt at 2.79 Å and 4 Ti (2 at 3.09 and 2 at 3.19 Å)", "Bi2": "4 Pt (2 at 2.71 and 2 at 2.72 Å) and 4 Ti at 3.20 Å"}, "lowest_mixture_of_other_formulas": [{"formula": "Ti3Pt5", "space_group": "Ibam", "share_of_atoms": 0.364, "formation_energy_eV_per_atom": -1.021, "structure_is_from": "the Materials Project"}, {"formula": "Bi", "share_of_atoms": 0.364}, {"formula": "TiPt", "space_group": "P2_1/m", "share_of_atoms": 0.273, "formation_energy_eV_per_atom": -1.005, "structure_is_by_analogy": true}], "energy_above_that_mixture_meV_per_atom": 50}, "notes_on_the_results": {"notes": ["With a gap as narrow as this crystal's, r²SCAN can put the wrong valley lowest, as it does in Ge.", "No moments survive from a start with parallel spins.", "The band gap is indirect, from the zone-boundary point k = (0.5, 0.5, 0.5) to the zone-boundary point k = (0, 0, 1). The least direct gap lies at a point near k = (0.02, 0, 0.56). Here k is in the reciprocal axes of the conventional cell.", "Spin–orbit coupling changes the gap by at most a third, and on average narrows the direct gaps by under a third of the least one, so the bands are taken not to be inverted by it."]}, "run_times": {"relaxation_and_ground_state": ["The learned potential PET-MAD, first guess at the structure, which DFT may not use (11 atoms): 14 s on 4 vCPUs (AMD EPYC).", "r²SCAN single point, 4 runs (11 atoms): from 25 s (75 k-points) to 40 s (6×6×6 k-mesh) on 4 vCPUs (Intel Xeon), summing to 2.1 min.", "r²SCAN relaxation (11 atoms, 75 k-points, 5 steps): 51 s on 4 vCPUs (Intel Xeon).", "r²SCAN single point with band energies, 3 runs (11 atoms, 5×5×5 k-mesh): from 28 s (bands at 28 k-points) to 81 s (bands at 63 k-points) on 4 vCPUs (Intel Xeon), summing to 2.4 min.", "r²SCAN+SOC single point with band energies, 2 runs (11 atoms, 75 k-points): 37 s (bands at 10 k-points) and 52 s (with a search for the band edges over many further k-points) on 16 vCPUs (Intel Xeon).", "Together these used 46 vCPU-minutes."]}}